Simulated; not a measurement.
{"formula": "Cs2MnTiS4", "space_group": "Fddd", "property": "effective masses", "method": {"name": "r²SCAN+rVV10 without spin–orbit coupling or phonons, as the bare bands' conductivity masses, averaged over each edge's carriers at 300 K", "program": "The DFT code and BoltzTraP2 26.3.1", "known_error": "We have no test on magnets, whose masses depend strongly on the functional."}, "notes": ["A carrier's mass is the harmonic mean over directions.", "The distance to the next band is the least at one k-point, among the states within 0.1 eV of the edge.", "The moments are held in their order, which a real crystal may have lost at 300 K. Another order, even of nearly the same energy, can halve or double a heavy mass.", "Values are capped at 50 mₑ. A heavier mass is only rough, and the interpolation's noise can make it far too light.", "Coordinates of k are in the reciprocal axes of the conventional cell.", "The remaining notes are on the crystal's structure and ground state.", "Without a U, the gap in r²SCAN+rVV10 of a compound with moments on an open d shell can be several times too narrow.", "r²SCAN+rVV10 can choose the wrong magnetic order, or give one to a crystal that really has none."], "caution": "Some of these results are doubtful; see the notes after them.", "structure": {"origin_choice": 2, "cell": {"a": 5.867, "b": 13.774, "c": 24.383}, "sites": [["Cs", "16g", 0.125, 0.125, 0.3006], ["Mn", "8a", 0.125, 0.125, 0.125], ["Ti", "8b", 0.125, 0.125, 0.625], ["S", "32h", 0.1118, 0.281, 0.8239]], "relaxed_in": "r²SCAN+rVV10", "starting_structure": "a calculated one from the Alexandria database"}, "values": {"electron_mass_mₑ": 2.7, "electron_masses_by_direction_mₑ": {"along a": 1.2, "along b": 3.7, "along c": "over 50"}, "electron_density_of_states_mass_mₑ": 3.1, "effective_density_of_conduction_states_at_300_K_per_cm3": 1.4e+20, "conduction_bottom_at": "Γ", "distance_to_the_next_conduction_band_of_its_spin_eV": 0.27, "hole_mass_mₑ": 2.9, "hole_masses_by_direction_mₑ": {"along a": 1.1, "along b": 19, "along c": "over 50"}, "hole_density_of_states_mass_mₑ": 5.0, "effective_density_of_valence_states_at_300_K_per_cm3": 2.8e+20, "valence_top_at": "near k = (0.49, 0.09, 0.06)", "distance_to_the_next_valence_band_of_its_spin_eV": 0.11}, "ground_state": {"method": "r²SCAN+rVV10", "program": "dft", "energy_above_hull_meV_per_atom": 10, "magnetic_order": "antiferromagnetic"}, "notes_on_the_results": {"notes": ["Electrons, whose edge lies at Γ: 1.22 mₑ along a, 3.66 along b and 75 along c, with a harmonic mean of 2.72. Their density-of-states mass, with all bands and valleys, is 3.10 mₑ. At the edge's own wavevector, the next band of its spin lies 0.52 eV higher. Among the states within 0.1 eV of the edge, that vertical distance falls to about 0.27 eV.", "Holes, whose edge lies at a point near k = (0.49, 0.09, 0.06): 1.05 mₑ along a, 18.6 along b and 53 along c, with a harmonic mean of 2.94. Their density-of-states mass, with all bands and valleys, is 5.04 mₑ. At the edge's own wavevector, the next band of its spin lies 0.19 eV lower. Among the states within 0.1 eV of the edge, that vertical distance falls to about 0.11 eV.", "The gap of these bands, 1.24 eV, is well under HSE06's, 2.28, but HSE06 can overstate the gaps of such compounds, so either may be the nearer."]}, "run_times": {"this_property": ["r²SCAN+rVV10 single point with band energies, 5 runs (16 atoms, 80 k-points, spin-polarised): from 23 s (bands at 1 k-point) to 3.5 min (bands at 320 k-points) on 16 vCPUs, summing to 7.8 min.", "BoltzTraP2, band interpolation and Boltzmann transport (16 atoms, 8 bands, 178 irreducible k-points): 3 s on 4 vCPUs (AMD EPYC).", "Together these used 2.1 vCPU-hours."]}}